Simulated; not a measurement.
{"material": "monolayer MoSSe (S side down) on NbS₂", "family": "contacts to monolayer semiconductors", "design": {"channel": "S-down-MoSSe", "contact": "NbS2", "face": null}, "system": "monolayer MoSSe (S side down) on NbS₂", "channel": "MoSSe (S side down)", "contact": "NbS₂", "contact_structure": "2H", "contact_face": "(0001)", "method": "One unstrained sheet on a slab of the contact, relaxed in r²SCAN+rVV10 by our DFT code, with 0.1 eV of Gaussian smearing, from a structure that the learned potential PET-MAD had chosen and relaxed. The free sheet's HSE06 band edges, with spin–orbit shifts from r²SCAN in VASP, are placed by the electrostatic potential at the sheet's innermost atoms. The values are the cells' weighted mean.", "check_against_measurements": {"summary": "Against published spectra of 18 monolayers on clean conductors (such as those of Bruix et al.), hole barriers were 0.20 eV off (root mean square, and 0.64 at worst), and the change from one channel to another 0.13 eV off, while three monolayer transistors' electron barriers (Xing et al. and Liu et al.) were 0.16 to 0.63 eV under the calculated ones. The change from one contact to another is much less sure: in those spectra it was 0.23 eV off, no better than predicting no change (0.20), and in devices, mostly of thicker flakes that were calculated as one sheet, it was 0.34 eV off against 0.42, a gain that rests on one laboratory's series, with only 5 of 14 large calculated changes measured at half their size or more. One more measured contact gave no result, as its relaxation didn't settle. A later comparison, with one spectrum each of MoSSe, WSSe, PtTe₂, phosphorene, arsenene and PbI₂ (such as that of Sakano et al.), was worse: their hole barriers were 0.38 eV off (0.73 for phosphorene), and a change of channel 0.41 eV, against 0.73 for predicting none. Beyond those, only the dichalcogenides of Mo and W, PtSe₂, InSe and GaSe were compared. The other properties, the metallic compounds and most of the other contacts weren't.", "properties": {"electron barrier": {"bar": "missed, with an error of 0.23 eV in a change of contact in spectra, against 0.20 for predicting no change, though it met the bar in devices and, over all the spectra, for a change of channel", "least_change_taken_as_resolved": "0.45 eV"}, "hole barrier": {"bar": "missed, with an error of 0.23 eV in a change of contact in spectra, against 0.20 for predicting no change, though it met the bar in devices and, over all the spectra, for a change of channel", "least_change_taken_as_resolved": "0.45 eV"}}, "failed": {"a barrier's change between two contacts, against spectra": "an error in a change of 0.23 eV, against a bar of 0.40 and 0.20 for predicting no change, though it beat that against devices"}}, "limits": "This is an ideal, clean and static contact to an undoped sheet, unlike a metal that is evaporated straight onto one. The free sheet's edges are moved rigidly, which leaves out the contact's screening of the gap and the mixing of their states. Barriers read from transistors can be far lower. Only pure Fe, Co and Ni have spin, and no charge density wave is looked for, though a contact's free top layer can relax into one. The sheet can shift one thin slab's work function by up to about 0.3 eV.", "notes": ["its edges are moved with the potential at its middle, so once carriers enter a band that lies on one side, the barriers can be off by about 0.3 eV"], "definitions": "The electron barrier is the sheet's conduction edge less the Fermi level, and the hole barrier the Fermi level less its valence edge. The spacing is between the two facing planes of atoms. The work of separation parts the two without letting either relax.", "free_sheet": {"structure": "Janus 2H", "lattice_A": [3.237, 3.237], "ionisation_energy_eV": 6.376, "electron_affinity_eV": 4.429}, "values": {"electron_barrier_eV": 1.507, "hole_barrier_eV": 0.44, "work_function_of_slab_underside_eV": 6.299, "vacuum_level_change_on_adding_sheet_eV": -1.095, "rigid_work_of_separation_J_per_m2": 0.324, "spacing_between_outer_planes_A": 3.191}, "cells": [{"contact_thickness": "2 layers", "contact_strains": [0.009, 0.009], "area_A2": 117.94, "weight": 0.773, "values": {"electron_barrier_eV": 1.508, "hole_barrier_eV": 0.439, "work_function_of_slab_underside_eV": 6.317, "vacuum_level_change_on_adding_sheet_eV": -1.112, "rigid_work_of_separation_J_per_m2": 0.303, "spacing_between_outer_planes_A": 3.247}, "largest_force_eV_per_A": 0.004, "structure_from_learned_potential": {"cell_A": [[-3.237, 11.212, 0.0], [-8.092, -8.409, 0.0], [0.0, 0.0, 29.684]], "symbols": ["Mo", "S", "Se", "Mo", "S", "Se", "Mo", "S", "Se", "Mo", "S", "Se", "Mo", "S", "Se", "Mo", "S", "Se", "Mo", "S", "Se", "Mo", "S", "Se", "Mo", "S", "Se", "Mo", "S", "Se", "Mo", "S", "Se", "Mo", "S", "Se", "Mo", "S", "Se", "S", "S", "S", "S", "S", "S", "S", "S", "S", "S", "S", "S", "Nb", "Nb", "Nb", "Nb", "Nb", "Nb", "Nb", "Nb", "Nb", "Nb", "Nb", "Nb", "S", "S", "S", "S", "S", "S", "S", "S", "S", "S", "S", "S", "S", "S", "S", "S", "S", "S", "S", "S", "S", "S", "S", "S", "Nb", "Nb", "Nb", "Nb", "Nb", "Nb", "Nb", "Nb", "Nb", "Nb", "Nb", "Nb", "S", "S", "S", "S", "S", "S", "S", "S", "S", "S", "S", "S"], "positions_A": [[-13.652, -0.483, 21.0], [-13.647, 1.382, 19.466], [-13.651, 1.392, 22.676], [-15.268, 2.325, 20.991], [-15.274, 4.192, 19.457], [-15.275, 4.194, 22.672], [-16.898, 5.123, 20.989], [-16.906, 6.992, 19.469], [-16.896, 6.99, 22.678], [-12.036, 2.325, 20.988], [-12.038, 4.2, 19.458], [-12.041, 4.194, 22.672], [-13.659, 5.128, 20.988], [-13.66, 6.995, 19.458], [-13.656, 6.995, 22.672], [-15.279, 7.923, 20.993], [-15.277, 9.785, 19.466], [-15.269, 9.794, 22.675], [-10.426, 5.135, 20.994], [-10.415, 7.01, 19.468], [-10.424, 7.003, 22.677], [-12.04, 7.934, 20.988], [-12.035, 9.8, 19.455], [-12.037, 9.803, 22.668], [-13.656, 10.73, 20.985], [-13.659, 12.6, 19.455], [-13.657, 12.6, 22.668], [-7.19, 5.125, 21.002], [-7.181, 6.996, 19.483], [-7.183, 6.997, 22.684], [-8.8, 7.937, 21.0], [-8.788, 9.803, 19.465], [-8.8, 9.808, 22.674], [-10.419, 10.736, 20.984], [-10.425, 12.606, 19.456], [-10.425, 12.602, 22.668], [-12.044, 13.537, 20.986], [-12.049, 15.417, 19.469], [-12.047, 15.403, 22.677], [-0.002, 0.006, 16.174], [-1.63, 5.619, 16.169], [-2.434, 2.344, 16.181], [-3.261, -0.927, 16.166], [-4.058, -4.197, 16.14], [-4.059, 7.968, 16.158], [-4.853, 4.695, 16.159], [-5.67, 1.406, 16.172], [-6.497, -1.875, 16.158], [-7.286, -5.147, 16.162], [-8.079, 3.739, 16.157], [-8.906, 0.474, 16.167], [-1.895, 0.474, 14.631], [-3.509, 6.088, 14.614], [-4.317, 2.809, 14.627], [-5.139, -0.463, 14.618], [-5.949, -3.738, 14.605], [-2.706, -2.789, 14.607], [-6.741, 5.142, 14.604], [-7.552, 1.869, 14.615], [-8.373, -1.398, 14.612], [-1.086, 3.74, 14.626], [-6.744, -7.011, 14.617], [-2.701, 9.354, 14.616], [-0.015, 0.005, 13.076], [-1.628, 5.603, 13.072], [-2.436, 2.336, 13.082], [-3.25, -0.922, 13.073], [-4.056, -4.201, 13.061], [-4.055, 7.952, 13.067], [-4.855, 4.673, 13.069], [-5.667, 1.406, 13.074], [-6.487, -1.868, 13.067], [-7.298, -5.147, 13.07], [-8.097, 3.735, 13.067], [-8.91, 0.471, 13.07], [-1.349, -1.402, 10.095], [-2.967, 4.204, 10.095], [-3.776, 0.934, 10.095], [-4.585, -2.336, 10.095], [-5.394, -5.606, 10.095], [-5.394, 6.54, 10.095], [-6.204, 3.27, 10.095], [-7.013, 0.0, 10.095], [-7.822, -3.27, 10.095], [-0.539, 1.869, 10.095], [-9.44, 2.336, 10.095], [-2.158, 7.475, 10.095], [-1.888, 0.467, 8.554], [-3.506, 6.073, 8.554], [-4.316, 2.803, 8.554], [-5.125, -0.467, 8.554], [-5.934, -3.737, 8.554], [-2.697, -2.803, 8.554], [-6.743, 5.139, 8.554], [-7.552, 1.869, 8.554], [-8.361, -1.402, 8.554], [-1.079, 3.737, 8.554], [-6.743, -7.008, 8.554], [-2.697, 9.343, 8.554], [-1.349, -1.402, 7.0], [-2.967, 4.204, 7.0], [-3.776, 0.934, 7.0], [-4.585, -2.336, 7.0], [-5.394, -5.606, 7.0], [-5.394, 6.54, 7.0], [-6.204, 3.27, 7.0], [-7.013, 0.0, 7.0], [-7.822, -3.27, 7.0], [-0.539, 1.869, 7.0], [-9.44, 2.336, 7.0], [-2.158, 7.475, 7.0]]}, "structure_after_dft": {"cell_A": [[-3.237, 11.212, 0.0], [-8.092, -8.409, 0.0], [0.0, 0.0, 29.684]], "symbols": ["Mo", "S", "Se", "Mo", "S", "Se", "Mo", "S", "Se", "Mo", "S", "Se", "Mo", "S", "Se", "Mo", "S", "Se", "Mo", "S", "Se", "Mo", "S", "Se", "Mo", "S", "Se", "Mo", "S", "Se", "Mo", "S", "Se", "Mo", "S", "Se", "Mo", "S", "Se", "S", "S", "S", "S", "S", "S", "S", "S", "S", "S", "S", "S", "Nb", "Nb", "Nb", "Nb", "Nb", "Nb", "Nb", "Nb", "Nb", "Nb", "Nb", "Nb", "S", "S", "S", "S", "S", "S", "S", "S", "S", "S", "S", "S", "S", "S", "S", "S", "S", "S", "S", "S", "S", "S", "S", "S", "Nb", "Nb", "Nb", "Nb", "Nb", "Nb", "Nb", "Nb", "Nb", "Nb", "Nb", "Nb", "S", "S", "S", "S", "S", "S", "S", "S", "S", "S", "S", "S"], "positions_A": [[-13.65, -0.481, 20.937], [-13.645, 1.384, 19.411], [-13.647, 1.393, 22.621], [-15.266, 2.326, 20.928], [-15.272, 4.191, 19.4], [-15.273, 4.194, 22.617], [-16.895, 5.122, 20.926], [-16.905, 6.991, 19.416], [-16.895, 6.989, 22.624], [-12.032, 2.328, 20.924], [-12.038, 4.202, 19.401], [-12.04, 4.196, 22.617], [-13.657, 5.129, 20.924], [-13.661, 6.994, 19.4], [-13.656, 6.995, 22.617], [-15.278, 7.924, 20.93], [-15.277, 9.786, 19.412], [-15.267, 9.795, 22.62], [-10.425, 5.137, 20.931], [-10.416, 7.01, 19.414], [-10.424, 7.005, 22.622], [-12.041, 7.936, 20.924], [-12.035, 9.801, 19.395], [-12.036, 9.804, 22.611], [-13.654, 10.733, 20.92], [-13.657, 12.603, 19.396], [-13.655, 12.601, 22.612], [-7.188, 5.128, 20.939], [-7.18, 6.996, 19.429], [-7.181, 6.998, 22.631], [-8.798, 7.937, 20.937], [-8.787, 9.803, 19.41], [-8.799, 9.809, 22.62], [-10.418, 10.736, 20.92], [-10.423, 12.605, 19.397], [-10.424, 12.601, 22.613], [-12.041, 13.539, 20.922], [-12.047, 15.418, 19.415], [-12.046, 15.404, 22.623], [0.013, 0.008, 16.182], [-1.634, 5.617, 16.18], [-2.427, 2.338, 16.142], [-3.268, -0.927, 16.175], [-4.051, -4.203, 16.096], [-4.047, 7.947, 16.167], [-4.836, 4.699, 16.169], [-5.661, 1.389, 16.181], [-6.479, -1.867, 16.169], [-7.275, -5.167, 16.171], [-8.09, 3.736, 16.164], [-8.9, 0.469, 16.124], [-1.872, 0.409, 14.629], [-3.505, 6.086, 14.612], [-4.376, 2.821, 14.626], [-5.136, -0.468, 14.616], [-6.001, -3.724, 14.604], [-2.657, -2.751, 14.605], [-6.722, 5.08, 14.603], [-7.506, 1.91, 14.608], [-8.35, -1.458, 14.607], [-1.037, 3.785, 14.626], [-6.737, -7.013, 14.614], [-2.755, 9.363, 14.609], [0.004, 0.016, 13.063], [-1.635, 5.605, 13.06], [-2.428, 2.337, 13.126], [-3.257, -0.919, 13.062], [-4.048, -4.202, 13.096], [-4.043, 7.935, 13.052], [-4.835, 4.684, 13.058], [-5.653, 1.391, 13.062], [-6.467, -1.857, 13.053], [-7.286, -5.161, 13.06], [-8.104, 3.74, 13.052], [-8.902, 0.47, 13.106], [-1.349, -1.402, 10.158], [-2.967, 4.204, 10.158], [-3.776, 0.934, 10.158], [-4.585, -2.336, 10.158], [-5.394, -5.606, 10.158], [-5.394, 6.54, 10.158], [-6.204, 3.27, 10.158], [-7.013, 0.0, 10.158], [-7.822, -3.27, 10.158], [-0.539, 1.869, 10.158], [-9.44, 2.336, 10.158], [-2.158, 7.475, 10.158], [-1.888, 0.467, 8.621], [-3.506, 6.073, 8.621], [-4.316, 2.803, 8.621], [-5.125, -0.467, 8.621], [-5.934, -3.737, 8.621], [-2.697, -2.803, 8.621], [-6.743, 5.139, 8.621], [-7.552, 1.869, 8.621], [-8.361, -1.402, 8.621], [-1.079, 3.737, 8.621], [-6.743, -7.008, 8.621], [-2.697, 9.343, 8.621], [-1.349, -1.402, 7.069], [-2.967, 4.204, 7.069], [-3.776, 0.934, 7.069], [-4.585, -2.336, 7.069], [-5.394, -5.606, 7.069], [-5.394, 6.54, 7.069], [-6.204, 3.27, 7.069], [-7.013, 0.0, 7.069], [-7.822, -3.27, 7.069], [-0.539, 1.869, 7.069], [-9.44, 2.336, 7.069], [-2.158, 7.475, 7.069]]}}, {"contact_thickness": "2 layers", "contact_strains": [-0.0306, -0.0306], "area_A2": 9.07, "weight": 0.227, "values": {"electron_barrier_eV": 1.505, "hole_barrier_eV": 0.442, "work_function_of_slab_underside_eV": 6.241, "vacuum_level_change_on_adding_sheet_eV": -1.038, "rigid_work_of_separation_J_per_m2": 0.394, "spacing_between_outer_planes_A": 3.001}, "largest_force_eV_per_A": 0.005, "structure_from_learned_potential": {"cell_A": [[3.237, 0.0, 0.0], [-1.618, 2.803, 0.0], [0.0, 0.0, 29.821]], "symbols": ["Mo", "S", "Se", "S", "Nb", "S", "S", "Nb", "S"], "positions_A": [[1.62, -0.862, 21.139], [1.621, 1.007, 19.611], [1.62, 1.006, 22.822], [0.006, 0.068, 16.457], [1.624, 1.0, 14.864], [0.003, 0.064, 13.274], [0.0, 1.869, 10.178], [1.618, 0.934, 8.592], [0.0, 1.869, 7.0]]}, "structure_after_dft": {"cell_A": [[3.237, 0.0, 0.0], [-1.618, 2.803, 0.0], [0.0, 0.0, 29.821]], "symbols": ["Mo", "S", "Se", "S", "Nb", "S", "S", "Nb", "S"], "positions_A": [[1.623, -0.868, 20.959], [1.622, 1.0, 19.44], [1.623, 1.0, 22.651], [0.002, 0.038, 16.439], [1.62, 0.972, 14.852], [0.002, 0.037, 13.268], [0.0, 1.869, 10.362], [1.618, 0.934, 8.783], [0.0, 1.869, 7.189]]}}], "notes_on_the_results": {"notes": ["in the first cell, the contact's top layer has distorted, by up to 0.07 Å, as in a charge density wave that fits this cell or by the sheet's pull, while the slab's bottom was held flat, so the barriers and the step in the vacuum level include any change that this makes in the contact", "the sheet is polar, so its ionisation energy and affinity are those of the side that faces the contact; on the free sheet's far side the vacuum level differs from that side's by −0.74 eV, in r²SCAN"]}, "run_times": ["starting structure from the learned potential PET-MAD, 2 runs (9 to 111 atoms): 14 to 23 s each on 16 vCPUs (Intel Xeon).", "r²SCAN+rVV10 relaxation in our DFT code (111 atoms): 1,220 s on 60 vCPUs (AMD EPYC).", "r²SCAN+rVV10 single point in our DFT code (111 atoms): 103 s on 60 vCPUs (AMD EPYC).", "r²SCAN+rVV10 single points on the whole and its two parts in our DFT code (111 atoms): 157 s on 60 vCPUs (AMD EPYC).", "r²SCAN+rVV10 relaxation in our DFT code (9 atoms): 29 s on 16 vCPUs (AMD EPYC).", "r²SCAN+rVV10 single point in our DFT code (9 atoms): 16 s on 16 vCPUs (AMD EPYC).", "r²SCAN+rVV10 single points on the whole and its two parts in our DFT code (9 atoms): 58 s on 16 vCPUs (AMD EPYC)."]}